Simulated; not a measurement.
{"formula": "Ca6MnO8", "space_group": "Fm-3m", "property": "Bader charges", "method": {"name": "r²SCAN+U (U = 1.7 eV on Mn), with Bader's analysis of the density", "program": "our DFT code", "known_error": "In our tests on over 100 crystals, our DFT code's and VASP's mean charges of an element differed by 0.01 e in the median, and by about 0.3 e at most, in perchlorates, where our DFT code's match a calculation with all the electrons."}, "notes": ["Sites are numbered by element in the order of the structure's list, and are given only where an element's atoms differ by 0.05 e or more.", "A Bader charge is not an oxidation state: in a salt it's usually smaller, and in an alloy it also counts how the atoms share the space.", "Our own script averages the atoms' charges, and gives any maximum of the density on a bond between two like atoms of a non-metal or metalloid to those atoms.", "The remaining notes are on the crystal's structure and ground state.", "In our tests on oxides, the gap in r²SCAN with a U missed measured ones by 0.5 eV on average, and was about as often too wide as too narrow.", "r²SCAN+U can choose the wrong magnetic order, or give one to a crystal that really has none."], "structure": {"cell": {"a": 9.379}, "sites": [["Ca", "24d", 0, 0.25, 0.25], ["Mn", "4a", 0, 0, 0], ["O", "8c", 0.25, 0.25, 0.25], ["O", "24e", 0.2106, 0, 0]], "relaxed_in": "r²SCAN+U (U = 1.7 eV on Mn)", "starting_structure": "a calculated one, made by putting other elements into a structure from the Materials Project or the Crystallography Open Database and relaxing it with the learned potential PET-OMat"}, "values": {"mean_charges_e": {"Ca": 1.54, "Mn": 1.95, "O": -1.4}, "charges_of_unlike_sites_e": {"O1": -1.5, "O2": -1.36}, "mean_basin_volumes_Å3": {"Ca": 11.8, "Mn": 7.1, "O": 15.9}}, "ground_state": {"method": "r²SCAN+U", "program": "our DFT code", "energy_above_hull_meV_per_atom": 19, "magnetic_order": "antiferromagnetic"}, "run_times": {"this_property": ["Our DFT code, r²SCAN+U single point with Bader charges (30 atoms, 108 k-points, spin-polarised): 21 s on 16 vCPUs (AMD EPYC)."]}}